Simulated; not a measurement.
{"series": "Guests on Sb's site in AlSb (F-43m)", "what_changes": "the guest", "about": "These values are gathered from the members' own records, and the series may have further members that aren't given here. A pair of members is compared in the methods that have both. The methods disagree on it if two put it in opposite orders, each by more than any stated margin, and it's otherwise too close to tell if one is within that margin. Signs are counted likewise. A percentage is null where the mean size is within the margin. Agreement between methods doesn't show that they're right.", "quantities": [{"quantity": "the donor level, at which it stops being positive, in eV below the conduction-band bottom", "methods_and_checks": ["Each member is one guest atom in a supercell at one k-point, corrected for the cell's size, and usually by a larger cell in r²SCAN, which in narrow gaps has four. With VASP its structures were searched for in PBEsol and relaxed in r²SCAN, with rVV10 where that is named. The hybrids HSE06 and DD-RSH-CAM, in our DFT code, start mainly from those and from each other's, and r²SCAN's levels are set against HSE06's band edges, so the three aren't independent. Spin–orbit coupling is left out. Where an element has several sites, members may be on different ones. A value that isn't settled is left out, and the members' own records have further doubts. On 104 measured levels r²SCAN was 14% of the gap off on average, which passed our mark. It missed on 3d metals on a site and in Ge. On 105 measured levels HSE06 was 13% of the gap off on average, which passed our mark. It missed on 3d metals on a site, on interstitials and in Ge. On 98 measured levels DD-RSH-CAM was 16% of the gap off on average, which passed our mark. It missed on 3d metals on a site, on interstitials, in Ge, on single acceptors, on interstitial hydrogen and on 3d metals. The tests of the method as it's run here weren't blind: the calculation, and our rules for which values count, were refined after results on those cases had been seen, though nothing was fitted to them. In earlier blind tests against measurement, all three passed our mark on hydrogen and missed it on single donors, and r²SCAN passed it on 3d metals and missed it on single acceptors. A level in the gap is never negative, so the tally of signs says nothing here."], "members": [{"member": "H", "note": "It is (+2/0) in each method.", "r²SCAN+rVV10": 1.3, "HSE06": 1.27, "DD-RSH-CAM": 1.32}, {"member": "B", "note": "None is counted, though there may be one, in each method."}, {"member": "C", "note": "None was found in each method."}, {"member": "N", "note": "None was found in each method."}, {"member": "O", "note": "It is (+1/−1) in HSE06 and DD-RSH-CAM.", "r²SCAN+rVV10": 1.12, "HSE06": 1.03, "DD-RSH-CAM": 1.09}, {"member": "F", "note": "It is (+2/0) in each method.", "r²SCAN+rVV10": 1.4, "HSE06": 1.35, "DD-RSH-CAM": 1.4}, {"member": "Si", "note": "None was found in each method."}, {"member": "P", "note": "None was found in each method."}, {"member": "S", "note": "It is (+1/−1) in each method. It was also given starting structures that our other runs suggested, which other members may have lacked.", "r²SCAN+rVV10": 0.31, "HSE06": 0.33, "DD-RSH-CAM": 0.36}, {"member": "Cl", "note": "It is (+2/0) in each method.", "r²SCAN+rVV10": 1.03, "HSE06": 1.02, "DD-RSH-CAM": 1.07}, {"member": "Ge", "note": "None was found in each method."}, {"member": "As", "note": "None was found in each method."}, {"member": "Se", "r²SCAN+rVV10": 0.2, "HSE06": 0.2, "DD-RSH-CAM": 0.24}, {"member": "Br", "note": "It is (+2/0) in each method.", "r²SCAN+rVV10": 0.83, "HSE06": 0.84, "DD-RSH-CAM": 0.88}, {"member": "Sn", "note": "None is counted, though there may be one, in each method."}, {"member": "Te", "note": "It is (+1/−1) in each method.", "r²SCAN+rVV10": 0.04, "HSE06": 0.07, "DD-RSH-CAM": 0.11}, {"member": "I", "note": "It is (+2/0) in each method.", "r²SCAN+rVV10": 0.55, "HSE06": 0.56, "DD-RSH-CAM": 0.61}, {"member": "Bi", "note": "None was found in each method."}], "agreement": {"margin": 0.05, "all methods": {"on_each_member's_sign": {"agree": 8, "disagree": 0, "too_close_to_tell": 1}, "on_each_pair's_order": {"agree": 35, "disagree": 0, "too_close_to_tell": 1}}, "HSE06 against r²SCAN+rVV10": {"on_each_member's_sign": {"agree": 8, "disagree": 0, "too_close_to_tell": 1}, "on_each_pair's_order": {"agree": 35, "disagree": 0, "too_close_to_tell": 1}, "mean_difference": -0.0122, "mean_absolute_difference_as_percent_of_the_mean_size": 3.7, "mean_absolute_difference_in_changes_between_members_as_percent_of_their_mean_size": 7.3}, "DD-RSH-CAM against r²SCAN+rVV10": {"on_each_member's_sign": {"agree": 8, "disagree": 0, "too_close_to_tell": 1}, "on_each_pair's_order": {"agree": 35, "disagree": 0, "too_close_to_tell": 1}, "mean_difference": 0.0333, "mean_absolute_difference_as_percent_of_the_mean_size": 5.3, "mean_absolute_difference_in_changes_between_members_as_percent_of_their_mean_size": 6.0}}}, {"quantity": "the acceptor level, at which it turns negative, in eV above the valence-band top", "methods_and_checks": ["Each member is one guest atom in a supercell at one k-point, corrected for the cell's size, and usually by a larger cell in r²SCAN, which in narrow gaps has four. With VASP its structures were searched for in PBEsol and relaxed in r²SCAN, with rVV10 where that is named. The hybrids HSE06 and DD-RSH-CAM, in our DFT code, start mainly from those and from each other's, and r²SCAN's levels are set against HSE06's band edges, so the three aren't independent. Spin–orbit coupling is left out. Where an element has several sites, members may be on different ones. A value that isn't settled is left out, and the members' own records have further doubts. On 104 measured levels r²SCAN was 14% of the gap off on average, which passed our mark. It missed on 3d metals on a site and in Ge. On 105 measured levels HSE06 was 13% of the gap off on average, which passed our mark. It missed on 3d metals on a site, on interstitials and in Ge. On 98 measured levels DD-RSH-CAM was 16% of the gap off on average, which passed our mark. It missed on 3d metals on a site, on interstitials, in Ge, on single acceptors, on interstitial hydrogen and on 3d metals. The tests of the method as it's run here weren't blind: the calculation, and our rules for which values count, were refined after results on those cases had been seen, though nothing was fitted to them. In earlier blind tests against measurement, all three passed our mark on hydrogen and missed it on single donors, and r²SCAN passed it on 3d metals and missed it on single acceptors. A level in the gap is never negative, so the tally of signs says nothing here."], "members": [{"member": "H", "note": "It is (0/−2) in HSE06 and DD-RSH-CAM.", "r²SCAN+rVV10": 0.96, "HSE06": 0.96, "DD-RSH-CAM": 0.98}, {"member": "B", "note": "A hydrogen-like model gives it in each method.", "r²SCAN+rVV10": 0.06, "HSE06": 0.06, "DD-RSH-CAM": 0.06}, {"member": "C", "note": "A hydrogen-like model gives it in each method.", "r²SCAN+rVV10": 0.06, "HSE06": 0.06, "DD-RSH-CAM": 0.06}, {"member": "N", "r²SCAN+rVV10": 1.33, "HSE06": 1.32, "DD-RSH-CAM": 1.26}, {"member": "O", "note": "It is (+1/−1) in HSE06 and DD-RSH-CAM.", "r²SCAN+rVV10": 0.69, "HSE06": 0.72, "DD-RSH-CAM": 0.7}, {"member": "F", "note": "It is (0/−2) in each method.", "r²SCAN+rVV10": 1.14, "HSE06": 1.07, "DD-RSH-CAM": 1.07}, {"member": "Si", "note": "A hydrogen-like model gives it in each method.", "r²SCAN+rVV10": 0.06, "HSE06": 0.06, "DD-RSH-CAM": 0.06}, {"member": "P", "note": "None was found in each method."}, {"member": "S", "note": "It is (+1/−1) in each method. It was also given starting structures that our other runs suggested, which other members may have lacked.", "r²SCAN+rVV10": 1.44, "HSE06": 1.42, "DD-RSH-CAM": 1.43}, {"member": "Cl", "note": "It is (0/−2) in each method.", "r²SCAN+rVV10": 1.56, "HSE06": 1.52, "DD-RSH-CAM": 1.52}, {"member": "Ge", "note": "A hydrogen-like model gives it in each method.", "r²SCAN+rVV10": 0.06, "HSE06": 0.06, "DD-RSH-CAM": 0.06}, {"member": "As", "note": "None was found in each method."}, {"member": "Se", "note": "None was found in each method."}, {"member": "Br", "note": "None is counted, though there may be one, in each method."}, {"member": "Sn", "note": "It rests on a trapped carrier's orbital in r²SCAN+rVV10.", "r²SCAN+rVV10": 0.28, "HSE06": 0.22, "DD-RSH-CAM": 0.29}, {"member": "Te", "note": "It is (+1/−1) in each method.", "r²SCAN+rVV10": 1.71, "HSE06": 1.69, "DD-RSH-CAM": 1.68}, {"member": "I", "note": "It is (0/−2) in HSE06 and DD-RSH-CAM. None is counted, though there may be one, in r²SCAN+rVV10.", "HSE06": 1.75, "DD-RSH-CAM": 1.76}, {"member": "Bi", "note": "None was found in each method."}], "agreement": {"margin": 0.05, "all methods": {"on_each_member's_sign": {"agree": 13, "disagree": 0}, "on_each_pair's_order": {"agree": 72, "disagree": 0, "too_close_to_tell": 6}}, "DD-RSH-CAM against HSE06": {"on_each_member's_sign": {"agree": 13, "disagree": 0}, "on_each_pair's_order": {"agree": 72, "disagree": 0, "too_close_to_tell": 6}, "mean_difference": 0.00154, "mean_absolute_difference_as_percent_of_the_mean_size": 1.8, "mean_absolute_difference_in_changes_between_members_as_percent_of_their_mean_size": 3.5}, "r²SCAN+rVV10 against HSE06": {"on_each_member's_sign": {"agree": 12, "disagree": 0}, "on_each_pair's_order": {"agree": 60, "disagree": 0, "too_close_to_tell": 6}, "mean_difference": 0.0158, "mean_absolute_difference_as_percent_of_the_mean_size": 2.7, "mean_absolute_difference_in_changes_between_members_as_percent_of_their_mean_size": 4.2}}}, {"quantity": "formation energy from the elements at 0 K, with the Fermi level in mid-gap, in eV", "methods_and_checks": ["The guest comes from its element at 0 K, and any atom that it replaces returns to its own, so no compound limits their chemical potentials. The Fermi level is in the middle of HSE06's gap, and each method has its own lowest charge there. The elements have r²SCAN's structures and magnetic orders in each method, but for weak moments and moves worth under 0.05 eV, and any change that r²SCAN found in a larger supercell is added in each. Unless it's noted otherwise, the r²SCAN and rev-vdW-DF2 values are VASP's, shifted by our DFT code's difference from it on single points in r²SCAN. The HSE06 value comes from the same code and supercells as its levels, with no dispersion forces. The rev-vdW-DF2 value comes from single points in VASP on r²SCAN's structures and spins, at each charge within 0.5 eV of the lowest in r²SCAN. HSE06's and rev-vdW-DF2's formation energies haven't been checked against measurements."], "members": [{"member": "H", "note": "The charge in mid-gap is 0 in r²SCAN+rVV10, 0 in HSE06, −1 in rev-vdW-DF2.", "r²SCAN+rVV10": 3.34, "HSE06": 3.4, "rev-vdW-DF2": 2.71}, {"member": "B", "r²SCAN+rVV10": 2.1, "HSE06": 2.1, "rev-vdW-DF2": 1.53}, {"member": "C", "r²SCAN+rVV10": 1.66, "HSE06": 1.84, "rev-vdW-DF2": 1.16}, {"member": "N", "note": "The shift of VASP's values is 0.22 eV upwards.", "r²SCAN+rVV10": 0.42, "HSE06": 0.85, "rev-vdW-DF2": -0.1}, {"member": "O", "note": "The shift of VASP's values is 0.20 eV upwards.", "r²SCAN+rVV10": -1.54, "HSE06": -1.21, "rev-vdW-DF2": -2.19}, {"member": "F", "r²SCAN+rVV10": -1.56, "HSE06": -1.28, "rev-vdW-DF2": -1.97}, {"member": "Si", "r²SCAN+rVV10": 0.84, "HSE06": 0.81, "rev-vdW-DF2": 0.53}, {"member": "P", "r²SCAN+rVV10": -0.55, "HSE06": -0.5, "rev-vdW-DF2": -0.7}, {"member": "S", "note": "It was also given starting structures that our other runs suggested, which other members may have lacked.", "r²SCAN+rVV10": -0.42, "HSE06": -0.24, "rev-vdW-DF2": -0.61}, {"member": "Cl", "r²SCAN+rVV10": 0.74, "HSE06": 1.06, "rev-vdW-DF2": 0.31}, {"member": "Ge", "r²SCAN+rVV10": 0.57, "HSE06": 0.56, "rev-vdW-DF2": 0.31}, {"member": "As", "r²SCAN+rVV10": -0.53, "HSE06": -0.47, "rev-vdW-DF2": -0.6}, {"member": "Se", "r²SCAN+rVV10": -0.42, "HSE06": -0.31, "rev-vdW-DF2": -0.49}, {"member": "Br", "note": "The charge in mid-gap is +2 in r²SCAN+rVV10, +2 in HSE06, 0 in rev-vdW-DF2.", "r²SCAN+rVV10": 1.42, "HSE06": 1.57, "rev-vdW-DF2": 1.08}, {"member": "Sn", "r²SCAN+rVV10": 0.99, "HSE06": 0.98, "rev-vdW-DF2": 0.78}, {"member": "Te", "r²SCAN+rVV10": -0.02, "HSE06": 0.04, "rev-vdW-DF2": 0.0}, {"member": "I", "r²SCAN+rVV10": 1.68, "HSE06": 1.83, "rev-vdW-DF2": 1.56}, {"member": "Bi", "r²SCAN+rVV10": 0.55, "HSE06": 0.54, "rev-vdW-DF2": 0.51}], "agreement": {"margin": 0.1, "all methods": {"on_each_member's_sign": {"agree": 16, "disagree": 0, "too_close_to_tell": 2}, "on_each_pair's_order": {"agree": 135, "disagree": 4, "too_close_to_tell": 14}}, "HSE06 against r²SCAN+rVV10": {"on_each_member's_sign": {"agree": 17, "disagree": 0, "too_close_to_tell": 1}, "on_each_pair's_order": {"agree": 143, "disagree": 2, "too_close_to_tell": 8}, "mean_difference": 0.128, "mean_absolute_difference_as_percent_of_the_mean_size": 12.5, "mean_absolute_difference_in_changes_between_members_as_percent_of_their_mean_size": 10.6}, "rev-vdW-DF2 against r²SCAN+rVV10": {"on_each_member's_sign": {"agree": 16, "disagree": 0, "too_close_to_tell": 2}, "on_each_pair's_order": {"agree": 139, "disagree": 1, "too_close_to_tell": 13}, "mean_difference": -0.303, "mean_absolute_difference_as_percent_of_the_mean_size": 28.4, "mean_absolute_difference_in_changes_between_members_as_percent_of_their_mean_size": 17.3}}}, {"quantity": "its charge with the Fermi level in mid-gap", "methods_and_checks": ["Each member is one guest atom in a supercell at one k-point, corrected for the cell's size, and usually by a larger cell in r²SCAN, which in narrow gaps has four. With VASP its structures were searched for in PBEsol and relaxed in r²SCAN, with rVV10 where that is named. The hybrids HSE06 and DD-RSH-CAM, in our DFT code, start mainly from those and from each other's, and r²SCAN's levels are set against HSE06's band edges, so the three aren't independent. Spin–orbit coupling is left out. Where an element has several sites, members may be on different ones. A value that isn't settled is left out, and the members' own records have further doubts. On 104 measured levels r²SCAN was 14% of the gap off on average, which passed our mark. It missed on 3d metals on a site and in Ge. On 105 measured levels HSE06 was 13% of the gap off on average, which passed our mark. It missed on 3d metals on a site, on interstitials and in Ge. On 98 measured levels DD-RSH-CAM was 16% of the gap off on average, which passed our mark. It missed on 3d metals on a site, on interstitials, in Ge, on single acceptors, on interstitial hydrogen and on 3d metals. The tests of the method as it's run here weren't blind: the calculation, and our rules for which values count, were refined after results on those cases had been seen, though nothing was fitted to them. In earlier blind tests against measurement, all three passed our mark on hydrogen and missed it on single donors, and r²SCAN passed it on 3d metals and missed it on single acceptors. In the tallies, a charge of 0 or two equal charges count as too close to tell."], "members": [{"member": "H", "r²SCAN+rVV10": 0.0, "HSE06": 0.0, "DD-RSH-CAM": 0.0}, {"member": "B", "r²SCAN+rVV10": -2.0, "HSE06": -2.0, "DD-RSH-CAM": -2.0}, {"member": "C", "r²SCAN+rVV10": -1.0, "HSE06": -1.0, "DD-RSH-CAM": -1.0}, {"member": "N", "r²SCAN+rVV10": 0.0, "HSE06": 0.0, "DD-RSH-CAM": 0.0}, {"member": "O", "r²SCAN+rVV10": -1.0, "HSE06": -1.0, "DD-RSH-CAM": -1.0}, {"member": "F", "r²SCAN+rVV10": 0.0, "HSE06": 0.0, "DD-RSH-CAM": 0.0}, {"member": "Si", "r²SCAN+rVV10": -1.0, "HSE06": -1.0, "DD-RSH-CAM": -1.0}, {"member": "P", "r²SCAN+rVV10": 0.0, "HSE06": 0.0, "DD-RSH-CAM": 0.0}, {"member": "S", "note": "It was also given starting structures that our other runs suggested, which other members may have lacked.", "r²SCAN+rVV10": 1.0, "HSE06": 1.0, "DD-RSH-CAM": 1.0}, {"member": "Cl", "r²SCAN+rVV10": 0.0, "HSE06": 0.0, "DD-RSH-CAM": 0.0}, {"member": "Ge", "r²SCAN+rVV10": -1.0, "HSE06": -1.0, "DD-RSH-CAM": -1.0}, {"member": "As", "r²SCAN+rVV10": 0.0, "HSE06": 0.0, "DD-RSH-CAM": 0.0}, {"member": "Se", "r²SCAN+rVV10": 1.0, "HSE06": 1.0, "DD-RSH-CAM": 1.0}, {"member": "Br", "r²SCAN+rVV10": 2.0, "HSE06": 2.0, "DD-RSH-CAM": 2.0}, {"member": "Sn", "r²SCAN+rVV10": -1.0, "HSE06": -1.0, "DD-RSH-CAM": -1.0}, {"member": "Te", "r²SCAN+rVV10": 1.0, "HSE06": 1.0, "DD-RSH-CAM": 1.0}, {"member": "I", "r²SCAN+rVV10": 2.0, "HSE06": 2.0, "DD-RSH-CAM": 2.0}, {"member": "Bi", "r²SCAN+rVV10": 0.0, "HSE06": 0.0, "DD-RSH-CAM": 0.0}], "agreement": {"all methods": {"on_each_member's_sign": {"agree": 11, "disagree": 0, "too_close_to_tell": 7}, "on_each_pair's_order": {"agree": 118, "disagree": 0, "too_close_to_tell": 35}}, "HSE06 against r²SCAN+rVV10": {"on_each_member's_sign": {"agree": 11, "disagree": 0, "too_close_to_tell": 7}, "on_each_pair's_order": {"agree": 118, "disagree": 0, "too_close_to_tell": 35}, "mean_difference": 0.0, "mean_absolute_difference_as_percent_of_the_mean_size": 0.0, "mean_absolute_difference_in_changes_between_members_as_percent_of_their_mean_size": 0.0}, "DD-RSH-CAM against r²SCAN+rVV10": {"on_each_member's_sign": {"agree": 11, "disagree": 0, "too_close_to_tell": 7}, "on_each_pair's_order": {"agree": 118, "disagree": 0, "too_close_to_tell": 35}, "mean_difference": 0.0, "mean_absolute_difference_as_percent_of_the_mean_size": 0.0, "mean_absolute_difference_in_changes_between_members_as_percent_of_their_mean_size": 0.0}}}, {"quantity": "the distance from the guest to its nearest atom at that charge, in Å", "methods_and_checks": ["It is VASP's, in the first supercell, after a search in PBEsol, and wasn't checked against measurement. Each functional relaxes from the last one's structure, and stops once it's predicted to gain under 8 meV more (16 in r²SCAN, after its first step), so distances may be a few hundredths of an Å off its own minimum, or still the last one's."], "members": [{"member": "H", "r²SCAN+rVV10": 1.59}, {"member": "B", "r²SCAN+rVV10": 2.13}, {"member": "C", "r²SCAN+rVV10": 2.06}, {"member": "N", "r²SCAN+rVV10": 2.05}, {"member": "O", "r²SCAN+rVV10": 1.88}, {"member": "F", "r²SCAN+rVV10": 1.9}, {"member": "Si", "r²SCAN+rVV10": 2.46}, {"member": "P", "r²SCAN+rVV10": 2.46}, {"member": "S", "note": "It was also given starting structures that our other runs suggested, which other members may have lacked.", "r²SCAN+rVV10": 2.52}, {"member": "Cl", "r²SCAN+rVV10": 2.39}, {"member": "Ge", "r²SCAN+rVV10": 2.48}, {"member": "As", "r²SCAN+rVV10": 2.52}, {"member": "Se", "r²SCAN+rVV10": 2.61}, {"member": "Br", "r²SCAN+rVV10": 2.72}, {"member": "Sn", "r²SCAN+rVV10": 2.61}, {"member": "Te", "r²SCAN+rVV10": 2.75}, {"member": "I", "r²SCAN+rVV10": 2.9}, {"member": "Bi", "r²SCAN+rVV10": 2.72}]}]}